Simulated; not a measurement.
{"fragment": "SiClN(CH3)2", "formula": "SiC2H6NCl", "face": "Mo₃Si(110)", "about": "Part of a network of reactions for the thermal atomic layer deposition of Mo3Si on itself. The slab was cut from the crystal at rev-vdW-DF2's lattice (a = 4.891 Å), and is 6.7 Å thick, with its lowest 44% of atoms held and Si outermost. In rev-vdW-DF2 it had the lowest surface energy of 15 endings of 5 low-index faces that aren't polar, each in its smallest cell, at chemical potentials midway between those of the film's equilibria with its two neighbouring solids. In rev-vdW-DF2's tests of this slab with Cl, CO and an adatom, a finer k-mesh than the energies' moved an energy of adsorption by up to 0.008 eV (0.5%), a wider cell (where the site was the same) by 0.005 eV (0.3%), and more held layers by 0.05 eV (3.1%), where the percentages are of those energies' mean size.", "method": "Plane-wave PAW DFT. rev-vdW-DF2 made the structures and vibrations, from starts that learned potentials proposed, and r²SCAN+rVV10, optB88-vdW and RPBE are single points on those structures. optB88-vdW is close kin to rev-vdW-DF2, so their agreement shows little, and RPBE has no dispersion, so it binds large fragments too weakly. A star marks what is adsorbed. Each fragment is alone in its cell on a clean face, where a film that grows is crowded and rough. Energies are electronic, with no zero-point energy unless they say so. The slab is Mo48Si24, with its lowest 32 atoms held, in a cell of 1.35 nm² by 22.5 Å, with a dipole correction. Its k-mesh is 2×2 shifted for structures and 3×3 shifted for energies, which are extrapolated from a Gaussian smearing of 0.2 eV. Each energy had a search for lower electronic states. rev-vdW-DF2's also tested for a magnet, and the other methods have spin only where it found one. Free molecules and solids were relaxed in rev-vdW-DF2 too, in cells and meshes of their own, and each method has one cutoff for them and the slab. Atoms count as bonded within 1.22 times the sum of their covalent radii plus 0.1 Å, and hollows of different stacking aren't told apart. Wavenumbers are with the slab held still, so by the reduced mass the stretch of a bond to one of its atoms is too low, by up to about half where that atom is much the lighter.", "search": "The learned potential PET-MAD relaxed 112 starts, which were made by docking it at random sites. It then tried 96 changes to the lowest. Another learned potential relaxed 144 more starts. DFT relaxed 5 of the proposed structures.", "known_errors": ["Against 9 binding energies of H, O and small molecules on Ru, Rh and Ir, derived from measurements, the mean absolute error was 0.33 eV (29% of the mean size) in rev-vdW-DF2, 0.49 (43%) in r²SCAN+rVV10, 0.33 (29%) in optB88-vdW and 0.29 (25%) in RPBE. In rev-vdW-DF2, all of them were too strong. RPBE's error is mostly that of NH₃ and two alkanes, which it binds too weakly or not at all. In rev-vdW-DF2, 7 differences between them of over 0.2 eV (0.61 on average) were 25% off, and 100% had the right sign. So rev-vdW-DF2 missed our pass mark (0.2 eV and 25%, with differences under 50% off and 85% right in sign). Trends between faces are barely tested. No measured case had a halogen, a precursor or a large ligand, or was on Mo or a compound.", "A random 75 early fragments were searched again, about three times as hard and from another seed. In rev-vdW-DF2 that found a state over 0.1 eV lower (3% of a mean formation energy) in 6 of them, by at most 0.8 eV. The larger ones among them had had about 50 to 65 starts on PET-MAD, where later ones have 112."], "first_starts_that_became_something_else_on_PET-MAD": {"SiN(CH3)2* + Cl*": 1}, "formation_energy_eV": {"reaction": "2 CH4(g) + NH3(g) + SiH4(g) + HCl(g) → SiClN(CH3)2* + 5 H2(g)", "rev-vdW-DF2": -0.86, "r²SCAN+rVV10": -0.66, "optB88-vdW": -0.88, "RPBE": 0.82, "range": "1.70 eV, 211% of their mean size (0.22 eV without RPBE)", "signs": "differ, but only by RPBE's"}, "in_rev-vdW-DF2": {"bonded": "N to 1 Mo; Si to 2 Mo and 1 Si", "bonds_to_the_slab_Å": {"N5–Mo(s)": [2.37], "Si10–Si(s)": [2.35], "Si10–Mo(s)": [2.47, 2.93]}, "own_bonds_Å": {"C1–N5": 1.48, "N5–C6": 1.49, "N5–Si10": 1.83, "Si10–Cl11": 2.1}, "bader_charge_e": -0.15, "bader_charges_e": {"C1": 0.29, "N5": -1.35, "C6": 0.28, "Si10": 1.27, "Cl11": -0.74}, "work_function_eV": {"clean": 4.7, "with_it": 4.51}, "d_band_centre_of_the_bonded_atoms_when_clean_eV": -0.28, "largest_move_of_a_slab_atom_Å": 0.16, "wavenumbers_cm-1": "55 73 102 131 164 196 207 233 241 276 341 386 458 520 590 896 998 1069 1092 1131 1198 1378 1406 1416 1424 1437 1441 2913 2917 2979 2982 2995 3024", "poses_and_their_eV_above_it_on_the_structures_mesh": [["N to 1 Mo; Si to 2 Mo and 1 Si", 0.0], ["N to 1 Si; Si to 2 Mo and 2 Si", 0.06], ["N to 1 Si; Si to 3 Mo and 2 Si", 0.29]], "structure_Å": "C1 0.00 0.00 2.75; H2 0.64 -0.89 2.69; H3 0.58 0.86 2.39; H4 -0.29 0.17 3.80; N5 -1.21 -0.19 1.92; C6 -1.97 -1.32 2.51; H7 -2.89 -1.51 1.95; H8 -2.23 -1.10 3.56; H9 -1.35 -2.23 2.48; Si10 -2.18 1.33 1.61; Cl11 -2.97 1.83 3.50; Mo(s) -1.08 -0.45 -0.44; Mo(s) -1.88 2.61 -0.48; Si(s) -3.60 0.38 -0.01"}, "run_times": ["a search for a fragment's poses with the learned potential PET-MAD (83 atoms): 616 s on 16 vCPUs (AMD EPYC).", "relaxations with a learned potential, and not DFT (83 atoms): 41 s on one shared H100.", "rev-vdW-DF2 relaxation of a slab, 6 runs (72 to 83 atoms): 31 to 198 s each on 16 vCPUs (AMD EPYC).", "rev-vdW-DF2 single point on a slab, with a search for lower electronic states, 4 runs (72 to 83 atoms): 19 to 397 s each on 16 vCPUs (AMD EPYC).", "r²SCAN+rVV10 single point on a slab, with a search for lower electronic states, 2 runs (72 to 83 atoms): 95 to 122 s each on 16 vCPUs (AMD EPYC).", "optB88-vdW single point on a slab, with a search for lower electronic states, 2 runs (72 to 83 atoms): 30 to 41 s each on 16 vCPUs (AMD EPYC).", "RPBE single point on a slab, with a search for lower electronic states, 2 runs (72 to 83 atoms): 36 to 39 s each on 16 vCPUs (AMD EPYC).", "rev-vdW-DF2 force constants of an adsorbate by finite differences in the DFT code, 2 runs (83 atoms): 399 to 939 s each on 16 vCPUs (AMD EPYC)."]}